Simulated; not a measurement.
{"formula": "Au2Sb", "space_group": "Cmcm", "property": "Mössbauer parameters", "of": {"nucleus": "197Au"}, "method": {"name": "r²SCAN", "program": "dft", "known_error": "Those of linear gold(I) were 11 to 38% too small, and those of square-planar gold(III) up to 1.9 mm/s off, most of all where the measured one is near zero."}, "notes": ["Spin–orbit coupling is left out, which can move the gradients at and beside Au and Sb. In our tests it moved some heavy elements' by next to nothing, and Bi's in Bi₂Se₃ by over half.", "The line was fitted to shifts from −1.47 to +2.45 mm/s, so one outside that range may be further off."], "caution": "Some of these results are doubtful; see the notes after them.", "values": {"sites": {"Au1": {"isomer_shift_mm_per_s": null, "quadrupole_splitting_mm_per_s": -0.34, "Vzz_1e21_V_per_m2": -3.15, "asymmetry": 0.18, "Vzz_axis": "along c (towards a neighbouring Au)"}, "Au2": {"isomer_shift_mm_per_s": null, "quadrupole_splitting_mm_per_s": -0.51, "Vzz_1e21_V_per_m2": -4.57, "asymmetry": 0.58, "Vzz_axis": "along c (towards a neighbouring Sb)"}}}, "structure": {"cell": {"a": 4.039, "b": 11.746, "c": 5.569}, "sites": [["Au", "4c", 0, -0.0044, 0.25], ["Au", "4c", 0, 0.66, 0.25], ["Sb", "4c", 0, 0.334, 0.25]], "relaxed_in": "r²SCAN", "starting_structure": "a calculated one from the Alexandria database"}, "ground_state": {"method": "r²SCAN", "program": "dft", "energy_above_hull_meV_per_atom": 46, "magnetic_order": "none"}, "notes_on_the_results": {"notes": ["The parameters are for atoms at rest. Velocities are for the γ ray of 77.3 keV. The splitting has the sign of eQVzz, for the ground level's tabulated quadrupole moment Q of +547 mb (Stone, IAEA, INDC(NDS)-0833, 2021). A site's number counts its element's sites in the structure's order.", "At Au1 the isomer shift comes out as +2.75 mm/s.", "At Au1, a coarser mesh of k-points changes the quadrupole splitting by 0.04 mm/s.", "At Au2 the isomer shift comes out as +3.42 mm/s.", "By Löwdin's projections in the DFT code, Au1's d orbitals hold 9.69 electrons, and dxy + dx²−y² − (dxz + dyz)/2 − dz² is −0.04, with z along the axis of Vzz; Au2's d orbitals hold 9.65 electrons, and dxy + dx²−y² − (dxz + dyz)/2 − dz² is +0.05, with z along the axis of Vzz. These counts move charge from anions to cations, so they compare only between sites with like neighbours, and to about 0.03 electron. A positive imbalance makes Vzz more positive, but uneven p orbitals, which aren't counted, often outweigh it.", "The isomer shift is against a source in Pt, from the density at the nucleus by a straight line that is fitted to the measured shifts of 12 sites. It misses those by nearly a fifth of their range, so the shift isn't given as a value.", "The remaining notes are on the crystal's structure and ground state.", "Another structure of this formula, one from Alexandria in space group Pnma, lies 6 meV per atom below the crystal."]}, "run_times": {"this_property": ["r²SCAN single point with electric field gradients (6 atoms, 3,000 k-points): 2.4 min on 4 vCPUs (Intel Xeon).", "r²SCAN single point with electric field gradients on a coarser k-mesh as a check (6 atoms, 1,536 k-points): 1.8 min on 4 vCPUs (Intel Xeon).", "r²SCAN single point (6 atoms, 648 k-points): 28 s on 4 vCPUs (Intel Xeon).", "Together these used 19 vCPU-minutes."]}}